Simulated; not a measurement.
{"formula": "ErRh2Ge2", "space_group": "I4/mmm", "property": "relaxed structure and formation energy", "method": {"name": "r²SCAN", "program": "our DFT code", "known_error": "On compounds of trivalent lanthanides with 4f in the core in our tests, it missed measured volumes by 1.5% and five formation enthalpies by 0.1 eV per atom on average. Its competing phases and elements may have used one too. Put on one zero, their energies agreed within 0.13 meV per atom in nine of ten, but about one magnetic run in fifty ended in another state."}, "notes": ["A learned potential took the relaxation's first steps, and DFT finished it. No distortion of lower symmetry was looked for, except any that an order of spins or orbitals brings, so the crystal may be unstable against one.", "The hull is built from a list of measured and predicted phases of these elements, in the same method. Most of those were relaxed by a learned potential and then loosely by DFT, which in a few left the potential's cell as it was.", "The states at the Fermi level are averaged over about 0.1 eV.", "The formation energy is relative to hcp Er (taken without spin, though weak 5d moments would lower it by about 20 meV per atom), fcc Rh and diamond Ge.", "Our list of phases has no other structure of this formula, so none was compared.", "Er is calculated as trivalent, with its 4f electrons held in the core, so their moment and levels are left out. Its PAW file is pslibrary's, regenerated with an added f projector that was set by agreement with VASP.", "Holding 4f in the core leaves false steps in formation energy from one lanthanide to the next. The energy above the hull mostly cancels these steps. A frozen 4f shell overstates the lanthanides' contraction. In our r²SCAN tests against measured cells, insulators' volumes were typically 2% too large with Pr or Nd and 1 to 2% too small with Dy to Tm, against 0.5% too large with Y, La or Lu."], "values": {"formation_energy_eV_per_atom": -0.942, "energy_above_hull_meV_per_atom": 0, "band_gap_eV": 0.0, "states_at_fermi_level_per_eV_per_atom": 0.47, "unenhanced_sommerfeld_coefficient_mJ_per_K2_per_mol_of_atoms": 1.11, "density_g_per_cm3": 10.04, "volume_Å3_per_atom": 17.15, "magnetic_order_without_4f_moments": "none", "dimensions_of_bonding": 3, "is_polar": false, "nearest_neighbours_Å": {"Rh–Ge": 2.43, "Er–Ge": 3.15}, "neighbours": {"Er": "8 Ge at 3.15 Å and 8 Rh at 3.28 Å", "Rh": "4 Ge at 2.43 Å, 4 Rh at 2.89 Å and 4 Er at 3.28 Å", "Ge": "4 Rh at 2.43 Å, 1 Ge at 2.48 Å and 4 Er at 3.15 Å"}, "lowest_mixture_of_other_formulas": [{"formula": "Er4Rh7Ge6", "space_group": "Im-3m", "share_of_atoms": 0.85, "formation_energy_eV_per_atom": -1.034, "structure_is_from": "the Materials Project"}, {"formula": "RhGe", "space_group": "Pnma", "share_of_atoms": 0.1, "formation_energy_eV_per_atom": -0.558, "structure_is_from": "the Materials Project"}, {"formula": "Ge", "share_of_atoms": 0.05}], "energy_above_that_mixture_meV_per_atom": -7}, "structure": {"cell": {"a": 4.092, "c": 10.242}, "sites": [["Er", "2a", 0, 0, 0], ["Rh", "4d", 0, 0.5, 0.25], ["Ge", "4e", 0, 0, 0.3789]], "relaxed_in": "r²SCAN", "before_relaxation": {"source": "a calculated one from the Materials Project", "space_group": "I4/mmm", "cell": {"a": 4.092, "c": 10.247}, "sites": [["Er", "2a", 0, 0, 0], ["Rh", "4d", 0, 0.5, 0.25], ["Ge", "4e", 0, 0, 0.3792]]}}, "notes_on_the_results": {"notes": ["The relaxed crystal is itself among the listed phases, one from the Materials Project, and the Materials Project or the COD lists a sample in its space group.", "No lower state came from starting with parallel spins."]}, "run_times": {"relaxation_and_ground_state": ["The learned potential PET-OMat, first guess at the structure, which DFT may not use (5 atoms): 9 s on 4 vCPUs (AMD EPYC).", "Our DFT code, r²SCAN single point, 5 runs (5 atoms): from 6 s (128 k-points, spin-polarised) to 10 s (1,125 k-points) on 4 vCPUs (AMD EPYC), summing to 41 s.", "Our DFT code, r²SCAN relaxation (5 atoms, 512 k-points, 6 steps): 15 s on 4 vCPUs (AMD EPYC).", "Our DFT code, r²SCAN single point with band energies (5 atoms, 512 k-points, bands at 284 k-points): 16 s on 4 vCPUs (AMD EPYC).", "Together these used 5.4 vCPU-minutes."]}}